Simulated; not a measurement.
{"material": "AlN with Ca on 16.7% of the cation sites and Zr on 16.7% of the cation sites, as a (0001) film at -1% biaxial strain", "series": ["AlN with 8 X on cation sites and 8 Zr on cation sites, in a cell of 48 formula units, as a film at -1% strain: the element X changes", "AlN with 8 Ca on cation sites and 8 X on cation sites, in a cell of 48 formula units, as a film at -1% strain: the element X changes", "AlN with n Ca on cation sites and n Zr on cation sites, in a cell of 48 formula units, as a film at -1% strain: the number n changes", "AlN with 8 Ca on cation sites and 8 Zr on cation sites, in a cell of 48 formula units, as a film: the strain changes"], "method": "Plane-wave PAW DFT in our DFT code, with static nuclei, in a neutral periodic cell of 48 formula units, Al32Ca8Zr8N48. Structures were searched with the learned potential PET-MAD, which also proposed the steps, and relaxed on r²SCAN+rVV10's forces at the k-point (¼, ¼, ¼). Values in r²SCAN, PBEsol and LDA are each relaxed again in that functional, on its own lattice, and HSE06's are single points on the r²SCAN+rVV10 structures. Energies, gaps and charges are taken on four k-points that include Γ, after a search for lower electronic states, which also tries spin in the main method, and in the others if the gap is narrow. A gap is between the last filled and the first empty level there, a defect's included. The smooth cutoff is centred at 570 eV, or 510 eV in HSE06. The film is a bulk cell with no surfaces, whose plane is held at this strain from the same composition's stress-free wurtzite phase (positive is tensile). Its height is free. The cations are in one fixed quasi-random arrangement. Coordinations are Hoppe's effective ones, with their weighted bond lengths. The dopants' and vacancies' sites aren't searched again in the reversed state, so it can differ in energy. Uniform reversal is a climbing elastic band on which the columns of atoms along c are held in step. The atoms are otherwise free. A barrier is its top over the starting state. That top wasn't tested for a second unstable direction, so a lower way may lie beside it. The polarisation is half the charge that a reversal moves along c, by Berry phases. Those phases, and the images' and the reversed state's energies, are at (¼, ¼, ¼). The steepest slope is the field along c at which the band's own path would run downhill throughout. Nothing is relaxed in a field, so it only estimates the intrinsic coercive field. Real films switch by nuclei and moving walls, at lower fields. The free path holds no atoms, and its barrier depends on the cell's size. It was searched with PET-MAD, on which its way between the saddles rests. The other methods have only the saddle that is highest in the main one.", "known_errors": ["The checks against measurements give mean differences, for r²SCAN+rVV10 unless another method is named. Our marks were set beforehand. A value's is in brackets, and changes between compositions or stresses have to be within 50% of their size, with 80% going the right way.", "The polarisation, against the remanent one of AlScN, AlBN, AlYN, AlGdN, GaScN and ZnMgO films: 7% off on 15 values (mark 10%); the changes are 37% off; 6 of 6 go the right way. This met our marks.", "The steepest slope of a uniform reversal's energy against its polarisation, in stress-free cells, against alloy films' coercive fields: 4.0 times as large on 9 values (mark 50%). This missed our marks. In clamped AlScN it's 6 times. Films switch by nuclei and moving walls.", "That slope's relative changes, against those of coercive fields: the changes are 39% off; 12 of 14 go the right way. This met our marks.", "Barriers have no measured values. Other dopants weren't checked, nor the effects of vacancies.", "VASP's r²SCAN+rVV10 differs by 1% on 6 barriers (of 228 meV per formula unit on average).", "In undoped crystals, on 24 barriers (of 409 meV per formula unit on average), the differences from the RPA are 3% for r²SCAN+rVV10, 4% for r²SCAN, 8% for PBEsol, 4% for LDA and 2% for HSE06.", "The free path is searched twice, the second time harder, and the lower sound one is kept. ", "Our DFT code warns that the Berry phases' mesh is coarse, but 2×2×4 k-points changed 7 polarisations by 0.2% at most.", "Another quasi-random arrangement of the dopants changed 12 uniform barriers by 4% on average, and 19 meV per formula unit at most."], "starting_state": {"r²SCAN+rVV10": {"a_A": 3.273, "c_A": 5.2, "c_over_a": 1.589, "mean_u": 0.3855, "least_and_most_buckling_of_a_column_A": [0.25, 0.78], "volume_per_cation_site_A3": 24.12, "by_element": {"Al": {"coordination": 3.9, "bond_A": 1.905, "bader_charge_e": 2.49}, "Ca": {"coordination": 4.0, "bond_A": 2.271, "bader_charge_e": 1.43}, "Zr": {"coordination": 3.9, "bond_A": 2.061, "bader_charge_e": 2.26}, "N": {"coordination": 3.5, "bond_A": 1.941, "bader_charge_e": -2.27}}, "mean_stress_in_the_plane_GPa": -2.8}, "gap_eV": {"r²SCAN+rVV10": 1.93, "HSE06": 2.69}}, "uniform_reversal": {"by the layered hexagonal structure": {"motion": "Each buckled layer flattens, and buckles the other way.", "barrier_meV_per_formula_unit": {"r²SCAN+rVV10": 364.0, "r²SCAN": 371.0, "PBEsol": 321.7, "LDA": 321.2, "HSE06": 361.8}, "polarisation_uC_per_cm2": {"r²SCAN+rVV10": 116.9, "r²SCAN": 116.8, "PBEsol": 116.0, "LDA": 117.1}, "steepest_slope_as_a_field_there_and_back_MV_per_cm": {"r²SCAN+rVV10": [30.3, 34.3], "r²SCAN": [31.0, 33.4], "PBEsol": [28.1, 28.4], "LDA": [28.3, 29.1]}, "reversed_state's_energy_meV_per_formula_unit": {"r²SCAN+rVV10": -16.7, "r²SCAN": -15.0, "PBEsol": -14.9, "LDA": -17.1}, "r²SCAN+rVV10": {"anions'_mean_travel_against_the_cations_A": 1.177, "effective_charge_of_an_anion_over_that_travel_e": -2.99, "images": {"charge_switched_uC_per_cm2": [0.0, 1.7, 6.6, 19.6, 46.9, 81.2, 116.8, 167.2, 209.0, 228.4, 232.0, 233.3, 233.7], "energy_meV_per_formula_unit": [0.0, 5.6, 28.7, 86.8, 203.1, 319.1, 363.6, 273.2, 94.5, 5.2, -10.1, -15.6, -16.7], "largest_force_left_eV_per_A": 0.07}}, "top": {"r²SCAN+rVV10": {"a_A": 3.273, "c_A": 4.759, "c_over_a": 1.454, "mean_u": 0.4992, "least_and_most_buckling_of_a_column_A": [-0.02, 0.05], "volume_per_cation_site_A3": 22.07, "by_element": {"Al": {"coordination": 3.4, "bond_A": 1.842, "bader_charge_e": 2.5}, "Ca": {"coordination": 4.4, "bond_A": 2.218, "bader_charge_e": 1.39}, "Zr": {"coordination": 4.1, "bond_A": 2.058, "bader_charge_e": 2.29}, "N": {"coordination": 3.1, "bond_A": 1.887, "bader_charge_e": -2.28}}, "mean_stress_in_the_plane_GPa": -24.5}, "gap_eV": {"r²SCAN+rVV10": 1.53, "HSE06": 2.19}}}}, "lowest_free_path_found": {"search": "PET-MAD relaxed 10 paths, towards 1 reversed state. The one that was kept, by its r²SCAN+rVV10 top, began as the route by the layered hexagonal structure, taken by single columns. It has 19 high summits in PET-MAD, of which r²SCAN+rVV10 refined 1.", "barrier_meV_per_formula_unit": {"r²SCAN+rVV10": 26.3, "r²SCAN": 23.6, "PBEsol": 29.4, "LDA": 30.2, "HSE06": 21.1}, "PET-MAD": {"deepest_well_on_the_way_under_both_polar_states_meV_per_formula_unit": 2}, "r²SCAN+rVV10": {"barrier_eV_per_cell": 1.26, "barrier_over_the_lowest_uniform_one": 0.07, "columns_at_the_top": {"under a fifth of the way": 11, "on their way": 1, "over four fifths of the way": 12}}, "top": {"r²SCAN+rVV10": {"a_A": 3.273, "c_A": 5.254, "c_over_a": 1.605, "mean_u": 0.5087, "least_and_most_buckling_of_a_column_A": [-0.76, 0.81], "volume_per_cation_site_A3": 24.36, "by_element": {"Al": {"coordination": 3.9, "bond_A": 1.895, "bader_charge_e": 2.49}, "Ca": {"coordination": 4.3, "bond_A": 2.328, "bader_charge_e": 1.45}, "Zr": {"coordination": 4.0, "bond_A": 2.074, "bader_charge_e": 2.29}, "N": {"coordination": 3.4, "bond_A": 1.93, "bader_charge_e": -2.28}}, "mean_stress_in_the_plane_GPa": -3.2}, "gap_eV": {"r²SCAN+rVV10": 2.3, "HSE06": 3.05}}}, "changes": {"from": "AlN with Ca on 16.7% of the cation sites and Zr on 16.7% of the cation sites, as a (0001) film at 0% biaxial strain", "the barrier to uniform reversal by the layered hexagonal structure, in meV per formula unit": {"r²SCAN+rVV10": 56.8, "r²SCAN": 56.4, "PBEsol": 55.8, "LDA": 57.0, "HSE06": 56.7, "methods_agree_on_the_sign": "yes"}, "the barrier on the lowest free path found, in meV per formula unit": {"r²SCAN+rVV10": -6.6, "r²SCAN": -4.4, "PBEsol": -4.9, "LDA": -7.9, "HSE06": -4.5, "methods_agree_on_the_sign": "yes"}, "the polarisation that reverses by the layered hexagonal structure, in μC/cm²": {"r²SCAN+rVV10": 5.8, "r²SCAN": 5.6, "PBEsol": 6.1, "LDA": 6.3, "methods_agree_on_the_sign": "yes"}}, "r²SCAN+rVV10_structure_at_the_top_by_the_layered_hexagonal_structure": {"cell_A": [[9.818, 0.0, 0.0], [0.0, 11.336, 0.0], [0.0, 0.0, 9.517]], "fractional_positions": {"Al": "0.0292 0.0312 0.9895; 0.1639 0.2574 0.9647; 0.0003 0.1659 0.2511; 0.0056 0.0108 0.4552; 0.1639 0.2541 0.4734; 0.9973 0.1744 0.6904; 0.1503 0.4230 0.7054; 0.9774 0.6761 0.2213; 0.1768 0.9397 0.2301; 0.9850 0.5002 0.4659; 0.9732 0.6660 0.7132; 0.1680 0.9280 0.7233; 0.3358 0.1625 0.2372; 0.4953 0.4026 0.2356; 0.5049 0.2433 0.4875; 0.3285 0.5102 0.9606; 0.4969 0.7315 0.9337; 0.5231 0.9216 0.2247; 0.5109 0.7424 0.5081; 0.5373 0.9006 0.7244; 0.8346 0.2459 0.9623; 0.6654 0.1578 0.2328; 0.6895 0.9962 0.4861; 0.8249 0.2437 0.4805; 0.6774 0.1553 0.7239; 0.8361 0.4078 0.7091; 0.6550 0.4857 0.9472; 0.8463 0.9197 0.2443; 0.6683 0.4923 0.4956; 0.8105 0.7505 0.4830; 0.6750 0.6540 0.7243; 0.8676 0.9165 0.6944", "Ca": "0.1691 0.4122 0.2180; 0.3794 0.9921 0.9722; 0.3670 0.9926 0.4799; 0.3158 0.1490 0.7151; 0.4875 0.4117 0.7179; 0.3080 0.6982 0.7269; 0.7239 0.9942 0.9671; 0.7868 0.7698 0.9575", "Zr": "0.9896 0.4963 0.9648; 0.1120 0.7895 0.9684; 0.1399 0.7644 0.4677; 0.4983 0.2487 0.9685; 0.3248 0.6825 0.2062; 0.3294 0.5054 0.4780; 0.8248 0.4034 0.2294; 0.6545 0.6581 0.2198", "N": "0.9996 0.0076 0.2397; 0.1662 0.2260 0.2394; 0.9936 0.1725 0.4722; 0.1447 0.4215 0.4651; 0.0201 0.0179 0.7053; 0.1421 0.2681 0.6990; 0.0007 0.1858 0.9701; 0.1767 0.4190 0.9624; 0.9805 0.5180 0.2093; 0.1338 0.7660 0.2207; 0.9679 0.6583 0.4685; 0.1618 0.9321 0.4366; 0.9873 0.5029 0.7227; 0.1052 0.7775 0.7136; 0.9690 0.6630 0.9664; 0.1784 0.9469 0.0170; 0.3616 0.9993 0.2281; 0.5017 0.2431 0.2194; 0.3344 0.1890 0.4695; 0.5105 0.4068 0.4735; 0.3479 0.9449 0.7223; 0.5175 0.2251 0.7361; 0.3160 0.1778 0.9815; 0.4848 0.4261 0.9719; 0.3587 0.5112 0.2349; 0.4975 0.7664 0.2265; 0.3316 0.6910 0.4624; 0.5553 0.8930 0.5021; 0.3013 0.5099 0.6953; 0.5213 0.7328 0.7176; 0.3177 0.6746 0.9747; 0.5553 0.8780 0.9471; 0.6842 0.9966 0.2392; 0.8324 0.2296 0.2371; 0.6648 0.1593 0.4652; 0.8300 0.4093 0.4691; 0.7018 0.9974 0.7131; 0.8306 0.2476 0.7066; 0.6804 0.1725 0.9905; 0.8118 0.4034 0.9708; 0.6510 0.4797 0.2279; 0.8231 0.7616 0.2326; 0.6591 0.6502 0.4589; 0.8567 0.9133 0.4822; 0.6869 0.4977 0.7146; 0.8177 0.7514 0.6981; 0.6344 0.6353 0.9831; 0.9268 0.9075 0.9566"}}, "run_times": ["one route's r²SCAN+rVV10 relaxations and elastic bands in our DFT code, with starts and steps from PET-MAD (96 atoms): 1,445 s on 8 vCPUs (AMD EPYC 9755).", "a search for paths with PET-MAD, and its r²SCAN+rVV10 saddles in our DFT code, 2 runs (96 atoms): 2,391 to 4,600 s each on 16 vCPUs (Intel Xeon 6975P-C).", "r²SCAN+rVV10 single points in our DFT code, with a search for lower electronic states and Bader charges (96 atoms): 608 s on 8 vCPUs (AMD EPYC 9755).", "the phases, bands and saddle relaxed again in r²SCAN, in our DFT code, with steps from PET-MAD (96 atoms): 590 s on 8 vCPUs (AMD EPYC 9755).", "r²SCAN single points in our DFT code, with a search for lower electronic states (96 atoms): 305 s on 8 vCPUs (AMD EPYC 9755).", "the phases, bands and saddle relaxed again in PBEsol, in our DFT code, with steps from PET-MAD (96 atoms): 568 s on 8 vCPUs (AMD EPYC 9755).", "PBEsol single points in our DFT code, with a search for lower electronic states (96 atoms): 65 s on 8 vCPUs (AMD EPYC 9755).", "the phases, bands and saddle relaxed again in LDA, in our DFT code, with steps from PET-MAD (96 atoms): 524 s on 8 vCPUs (AMD EPYC 9755).", "LDA single points in our DFT code, with a search for lower electronic states (96 atoms): 52 s on 8 vCPUs (AMD EPYC 9755).", "HSE06 single points in our DFT code, with a search for lower electronic states (96 atoms): 56 s on one H100.", "r²SCAN+rVV10 single points in our DFT code, with a search for lower electronic states and Berry phases (96 atoms): 553 s on 8 vCPUs (AMD EPYC 9755).", "r²SCAN single points in our DFT code, with a search for lower electronic states and Berry phases (96 atoms): 443 s on 8 vCPUs (AMD EPYC 9755).", "PBEsol single points in our DFT code, with a search for lower electronic states and Berry phases (96 atoms): 139 s on 8 vCPUs (AMD EPYC 9755).", "LDA single points in our DFT code, with a search for lower electronic states and Berry phases (96 atoms): 88 s on 8 vCPUs (AMD EPYC 9755)."]}